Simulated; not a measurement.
{"formula": "Ba8AuBi5", "space_group": "I-4", "property": "relaxed structure and formation energy", "method": {"name": "r²SCAN+rVV10", "program": "our DFT code"}, "notes": ["A learned potential took the relaxation's first steps, and DFT finished it. No distortion of lower symmetry was looked for, except any that an order of spins or orbitals brings, so the crystal may be unstable against one.", "The values with spin–orbit coupling rest on a further run, with no atom moved. All the others leave it out. In our tests on six compounds, our DFT code and VASP differed by 0.01 eV per atom on average in the coupling's effect on the formation energy.", "The hull is built from a list of measured and predicted phases of these elements, in the same method. Most of those were relaxed by a learned potential and then loosely by DFT, which in a few left the potential's cell as it was.", "In our tests the cohesive energies of 22 transition metals missed by 0.4 eV per atom on average, and a compound carries its elements' errors in proportion.", "Without spin–orbit coupling, which lowers free atoms of Tl, Pb, Bi and Po, the cohesive energy is too high.", "A label such as Ba1 counts that element's sites, in the structure's order.", "The formation energy is relative to bcc Ba, fcc Au and rhombohedral Bi.", "Our list of phases has no other structure of this formula, so none was compared.", "Its two gaps alone don't show whether spin–orbit coupling has inverted the bands.", "Without spin–orbit coupling, the gap in r²SCAN+rVV10 of a compound of Pb, Bi or Po can be far wider than the real one, as it is in PbTe and Bi₂Te₃.", "With spin–orbit coupling a gap in r²SCAN+rVV10 is usually too narrow, unless the bands are inverted, so it needn't be nearer the real one than the gap without."], "values": {"formation_energy_eV_per_atom": -1.144, "energy_above_hull_meV_per_atom": 11, "cohesive_energy_eV_per_atom": 3.6, "band_gap_eV": 0.79, "gap_is_direct": false, "least_direct_gap_eV": 0.92, "density_g_per_cm3": 6.65, "volume_Å3_per_atom": 41.77, "magnetic_order": "none", "formation_energy_with_spin_orbit_eV_per_atom": -1.126, "band_gap_with_spin_orbit_eV": 0.36, "least_direct_gap_with_spin_orbit_eV": 0.47, "dimensions_of_bonding": 3, "is_polar": false, "nearest_neighbours_Å": {"Ba–Bi": 3.48, "Ba–Au": 3.57}, "neighbours": {"Ba1": "5 Bi at 3.48 to 3.81 Å, 1 Au at 3.87 Å and 3 Ba (1 at 3.99, 1 at 4.09 and 1 at 4.12 Å)", "Ba2": "5 Bi at 3.52 to 3.77 Å, 1 Au at 3.57 Å and 3 Ba (1 at 3.98, 1 at 3.99 and 1 at 4.09 Å)", "Au": "8 Ba (4 at 3.57 and 4 at 3.87 Å)", "Bi1": "8 Ba (4 at 3.51 and 4 at 3.73 Å)", "Bi2": "8 Ba at 3.48 to 3.81 Å"}, "lowest_mixture_of_other_formulas": [{"formula": "Ba5AuBi3", "space_group": "P6_3/mcm", "share_of_atoms": 0.643, "formation_energy_eV_per_atom": -1.143, "structure_is_from": "our own calculations"}, {"formula": "Ba3Bi2", "space_group": "I-42d", "share_of_atoms": 0.357, "formation_energy_eV_per_atom": -1.177, "structure_is_by_analogy": true}], "energy_above_that_mixture_meV_per_atom": 11}, "structure": {"cell": {"a": 10.54, "c": 10.526}, "sites": [["Ba", "8g", 0.074, 0.181, 0.3108], ["Ba", "8g", 0.074, 0.3264, 0.9501], ["Au", "2a", 0, 0, 0], ["Bi", "2c", 0, 0.5, 0.25], ["Bi", "8g", 0.1281, 0.2514, 0.6291]], "relaxed_in": "r²SCAN+rVV10", "before_relaxation": {"source": "a calculated one from the Alexandria database", "space_group": "I-4", "cell": {"a": 10.709, "c": 10.698}, "sites": [["Ba", "8g", 0.0725, 0.1835, 0.3136], ["Ba", "8g", 0.072, 0.3248, 0.9483], ["Au", "2a", 0, 0, 0], ["Bi", "2c", 0, 0.5, 0.25], ["Bi", "8g", 0.1287, 0.2516, 0.6298]]}}, "notes_on_the_results": {"notes": ["The relaxed crystal is itself among the listed phases, one from Alexandria.", "No moments survive from a start with parallel spins.", "The band gap is indirect, from a point near k = (0.29, 0.04, 0) to the zone-boundary point k = (0.5, 0, 0.5). The least direct gap lies at a point near k = (0.21, 0.38, 0.5). Here k is in the reciprocal axes of the conventional cell."], "on_the_method": {"known_error": "On compounds with a large volume per atom in our tests, it missed measured formation enthalpies by 0.06 eV per atom and volumes by 1.7% on average. Its competing phases and elements may have used any of our builds. Put on one zero, their energies agreed within 0.13 meV per atom in nine of ten, but about one magnetic run in fifty ended in another state."}}, "run_times": {"relaxation_and_ground_state": ["The learned potential PET-MAD, first guess at the structure, which DFT may not use (14 atoms): 14 s on 4 vCPUs (AMD EPYC).", "Our DFT code, r²SCAN+rVV10 single point, 3 runs (14 atoms): from 20 s (3×3×3 k-mesh) to 25 s (3×3×3 k-mesh, spin-polarised) on 4 vCPUs (AMD EPYC), summing to 67 s.", "Our DFT code, r²SCAN+rVV10 relaxation, 2 runs (14 atoms): 11 s (4×4×4 k-mesh, 2 steps) and 12 s (32 k-points, 5 steps) on 16 vCPUs (AMD EPYC).", "Our DFT code, r²SCAN+rVV10 single point with band energies, 2 runs (14 atoms, 45 k-points): 16 s (bands at 44 k-points) and 18 s (bands at 47 k-points) on 16 vCPUs (AMD EPYC).", "Our DFT code, r²SCAN+rVV10+SOC single point with band energies, 2 runs (14 atoms, 3×3×3 k-mesh): 25 s (bands at 12 k-points) and 34 s (with a search for the band edges over many further k-points) on 16 vCPUs (AMD EPYC).", "Together these used 36 vCPU-minutes."]}}